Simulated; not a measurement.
{"material": "amorphous Zr₉₂Hf₈ oxide", "nominal_atomic_percent": {"Hf": 2.67, "O": 66.67, "Zr": 30.67}, "how_its_cells_were_made": "The learned potential PET-MAD-S 1.6 cooled 6 melts of about 100 atoms (starting temperature 3500 to 4200 K) at 80 to 280 K/ps, with its pressure corrected to DFT's, to 45% of their starting temperature, and then to 300 K in a few ps. VASP, in r²SCAN+rVV10 without spin, then relaxed each glass's atoms and volume at 0 K. Springs kept the hot anions from pairing. So fast a quench leaves more disorder than a real glass has, and the composition may really crystallise or unmix.", "cell": "Number 4 of 6. One cell's values scatter about the glass's.", "atoms_in_the_cell": {"Hf": 3, "O": 68, "Zr": 31}, "structure": {"method": "A learned potential's quench, last relaxed in r²SCAN+rVV10 by our DFT code.", "cubic_cell_side_angstrom": 10.849, "positions_angstrom": {"Hf": [[4.65, 5.47, 4.25], [4.07, 2.09, 6.62], [1.04, 10.83, 7.07]], "O": [[2.87, 8.29, 9.46], [5.27, 0.29, 2.35], [3.77, 9.41, 4.2], [0.04, 6.58, 9.71], [7.03, 8.68, 1.76], [2.52, 6.05, 8.15], [9.19, 3.09, 1.6], [4.91, 0.28, 7.32], [7.27, 0.66, 0.96], [4.27, 2.17, 0.68], [9.72, 10.76, 7.49], [9.09, 3.64, 9.63], [7.36, 6.44, 10.64], [2.83, 2.87, 3.24], [0.21, 10.04, 5.41], [2.82, 9.16, 2.01], [2.77, 3.56, 6.18], [0.67, 5.42, 2.44], [4.74, 5.94, 6.1], [7.72, 5.72, 2.77], [5.59, 6.95, 3.32], [1.4, 3.19, 0.79], [8.82, 4.16, 4.69], [2.71, 9.57, 7.22], [8.68, 1.12, 9.25], [8.26, 6.51, 8.03], [0.01, 2.96, 3.37], [9.87, 0.76, 0.56], [3.71, 2.52, 8.63], [7.2, 4.81, 6.52], [6.31, 1.85, 9.69], [0.81, 4.55, 5.17], [10.03, 4.32, 7.36], [0.25, 6.52, 6.63], [0.1, 1.82, 6.26], [8.81, 9.57, 3.84], [8.42, 1.95, 6.74], [4.81, 9.39, 0.41], [8.58, 8.95, 10.04], [4.95, 6.94, 0.76], [7.25, 10.48, 6.26], [1.07, 3.35, 8.75], [2.84, 5.82, 3.59], [5.64, 3.64, 4.3], [3.51, 0.15, 9.76], [6.0, 2.55, 7.11], [6.25, 10.17, 9.32], [3.55, 4.47, 10.6], [0.7, 8.04, 2.94], [5.39, 7.67, 9.07], [6.65, 3.82, 0.4], [1.88, 7.96, 5.37], [5.25, 8.54, 6.78], [1.11, 0.61, 3.36], [4.64, 4.47, 2.22], [0.44, 9.17, 8.36], [7.48, 7.19, 5.6], [1.74, 0.69, 0.63], [7.94, 1.3, 4.1], [5.3, 5.26, 8.8], [6.3, 9.35, 3.96], [9.67, 6.57, 4.24], [2.28, 6.44, 0.63], [2.48, 0.98, 5.94], [4.87, 1.29, 4.8], [0.74, 0.95, 8.94], [9.58, 5.93, 0.97], [0.46, 9.07, 0.21]], "Zr": [[6.74, 8.38, 10.56], [9.07, 5.72, 6.15], [1.69, 9.52, 3.89], [6.31, 5.56, 1.38], [2.39, 9.69, 0.17], [0.37, 7.06, 0.9], [4.65, 2.3, 2.95], [9.14, 0.12, 5.55], [6.98, 0.84, 7.91], [0.3, 1.69, 1.79], [9.13, 5.72, 9.7], [8.2, 2.28, 0.07], [1.37, 2.53, 4.78], [4.81, 8.76, 2.45], [3.78, 6.42, 9.88], [10.0, 10.22, 9.69], [5.17, 10.08, 5.49], [5.32, 0.52, 0.18], [6.18, 6.6, 7.28], [5.15, 3.53, 9.71], [2.57, 4.67, 1.7], [2.22, 2.11, 10.01], [1.59, 7.82, 7.56], [10.03, 2.38, 8.12], [7.27, 3.13, 5.47], [7.43, 10.7, 2.81], [9.62, 4.64, 2.8], [0.95, 6.49, 4.38], [7.81, 7.65, 3.74], [4.4, 9.45, 8.48], [1.29, 4.67, 7.24]]}}, "density": {"method": "The volume that VASP's r²SCAN+rVV10 gave after the learned potential's quench.", "known_error": "It was 4% from the measured density (root mean square) in 45 oxide glasses and dense films.", "g_per_cm3": 5.79}, "thermal_conductivity": {"method": "Calculated by the harmonic theory of Allen and Feldman, in r²SCAN+rVV10 without spin, by our plane-wave PAW DFT code. That relaxed the cell's atoms again at its volume, to 0.003 eV/Å, and found its force constants by perturbation theory, at 500 eV and Γ. They were interpolated to 4×4×4 wavevectors, with the long-ranged forces of the Born charges. A mode's diffusivity sums its couplings to the others by the heat flux, and we gave that sum's delta function a Gaussian's standard deviation of 1.1 meV, which is four spacings of the lower half of the modes. The modes have Bose–Einstein statistics, and the structure is frozen at every temperature. Anharmonicity, the long free paths of sound waves, any electrons' heat and a film's interfaces are left out.", "known_error": "It usually reads low, and it failed its check on films. For about 55 bulk oxide glasses at room temperature, it gave a median 0.8 of the measured value, and 0.65 to 1.1 for eight in ten. About a quarter of those were measured as diffusivities, which we multiplied by our own heat capacities. For 19 oxide and nitride films the median was 0.8 too, but that range was 0.5 to 1.6, and it predicted the changes between one laboratory's films no better than assuming none. In–Zn and In–Ga–Zn oxides read 0.45 to 0.75, and no oxide of Hf or Zr could be checked. Other temperatures are nearly unchecked, and the cold values can be much lower still, as Si₃N₄'s was at 100 K.", "at_300_k_w_per_m_k": 1.03, "along_x_y_and_z_at_300_k_w_per_m_k": [1.0, 1.06, 1.02], "by_temperature_w_per_m_k": {"100 K": 0.484, "150 K": 0.698, "200 K": 0.849, "250 K": 0.954, "300 K": 1.03, "400 K": 1.12, "500 K": 1.16, "600 K": 1.19}}, "dielectric_response": {"method": "Perturbation theory in r²SCAN+rVV10 by our DFT code, on a shifted 2×2×2 mesh, with the ions' part from the harmonic modes at Γ. One soft mode can dominate that part in a cell.", "known_error": "These weren't themselves checked against measurements. In 356 oxide cells both constants were a median 2% above those of a method in VASP, whose static constant erred by about 25% against measured oxides. That one was 1.6 to 1.8 times too high for five of nine films with much La or Zr, and only 0.4 to 0.6 of the four highest measured constants, those of Nb₂O₅, SrTa₂O₆, LaLuO₃ and a bismuth borate.", "electronic_dielectric_constant": 4.67, "static_dielectric_constant": 21.4, "mean_born_charges_e": {"Hf": 4.85, "O": -2.56, "Zr": 5.15}}, "notes_on_the_results": {"remarks": ["2 of the 6 melts showed Bragg peaks at first, and ended amorphous only when cooled again, faster."]}, "run_times": ["r²SCAN+rVV10 relaxation, perturbation theory with a field and Allen–Feldman sums in our DFT code (102 atoms): 600 s on 16 vCPUs (AMD EPYC)."]}